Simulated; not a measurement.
{"formula": "Ce3Re2N6", "space_group": "I4/mmm", "property": "relaxed structure and formation energy", "method": {"name": "r²SCAN", "program": "dft", "known_error": "On compounds other than oxides and halides in our tests, it missed measured formation enthalpies by 0.06 eV per atom and volumes by 1.6% on average. Its competing phases and elements may have used any of our builds. Put on one zero, their energies agreed within 0.13 meV per atom in nine of ten, but about one magnetic run in fifty ended in another state."}, "notes": ["A learned potential took the relaxation's first steps, and DFT finished it. No distortion of lower symmetry was looked for, except any that an order of spins or orbitals brings, so the crystal may be unstable against one.", "The values with spin–orbit coupling rest on a further run, with no atom moved and the spins started along c. All the others leave it out.", "The hull is built from a list of measured and predicted phases of these elements, in the same method. Most of those were relaxed by a learned potential and then loosely by DFT, which in a few left the potential's cell as it was.", "In our tests the cohesive energies of 22 transition metals missed by 0.4 eV per atom on average, and a compound carries its elements' errors in proportion.", "The states at the Fermi level are averaged over about 0.1 eV.", "A label such as Ce1 counts that element's sites, in the structure's order.", "The formation energy is relative to fcc Ce, hcp Re and N₂ molecules.", "Our list of phases has no other structure of this formula, so none was compared.", "r²SCAN leaves the 4f electron of trivalent Ce at the Fermi level, which can make an insulator a metal. A partly filled 4f shell has several states in r²SCAN, and a calculation can end in one that is up to 0.1 eV per atom above the lowest.", "The moment on Ce is the spin alone, without the orbital moment, which opposes the spin and is usually larger."], "caution": "Some of these results are doubtful; see the notes after them.", "structure": {"cell": {"a": 3.911, "c": 19.125}, "sites": [["Ce", "2a", 0, 0, 0], ["Ce", "4e", 0, 0, 0.1836], ["Re", "4e", 0, 0, 0.409], ["N", "4e", 0, 0, 0.2993], ["N", "8g", 0, 0.5, 0.0875]], "relaxed_in": "r²SCAN", "before_relaxation": {"source": "a calculated one, made by putting other elements into a structure from the Materials Project or the Crystallography Open Database and relaxing it with the learned potential PET-OMat", "space_group": "I4/mmm", "cell": {"a": 3.933, "c": 19.114}, "sites": [["Ce", "2a", 0, 0, 0], ["Ce", "4e", 0, 0, 0.1835], ["Re", "4e", 0, 0, 0.4095], ["N", "4e", 0, 0, 0.2997], ["N", "8g", 0, 0.5, 0.0865]]}}, "values": {"formation_energy_eV_per_atom": -1.154, "energy_above_hull_meV_per_atom": 53, "cohesive_energy_eV_per_atom": 6.22, "band_gap_eV": 0.0, "states_at_fermi_level_per_eV_per_atom": 1.0, "unenhanced_sommerfeld_coefficient_mJ_per_K2_per_mol_of_atoms": 2.35, "density_g_per_cm3": 9.95, "volume_Å3_per_atom": 13.3, "magnetic_order": "ferromagnetic", "kind_of_order_is_decided_in_this_method": true, "net_moment_μB_per_formula_unit": 1.4, "formation_energy_with_spin_orbit_eV_per_atom": -1.148, "band_gap_with_spin_orbit_eV": 0.0, "states_at_fermi_level_with_spin_orbit_per_eV_per_atom": 1.14, "dimensions_of_bonding": 3, "is_polar": false, "nearest_neighbours_Å": {"Re–N": 1.96, "Ce–N": 2.21}, "neighbours": {"Ce1": "8 N at 2.57 Å, 8 Re at 3.27 Å and 2 Ce at 3.51 Å [CeN₈ cube]", "Ce2": "9 N (1 at 2.21, 4 at 2.68 and 4 at 2.78 Å), 4 Re at 3.28 Å and 9 Ce (1 at 3.51, 4 at 3.76 and 4 at 3.91 Å)", "Re": "5 N (4 at 1.96 and 1 at 2.10 Å) and 8 Ce (4 at 3.27 and 4 at 3.28 Å)", "N1": "1 Re at 2.10 Å and 5 Ce (1 at 2.21 and 4 at 2.78 Å)", "N2": "2 Re at 1.96 Å (176° apart) and 4 Ce (2 at 2.57 and 2 at 2.68 Å)"}, "shortest_distances_of_other_pairs_Å": {"Re–Re": 3.48}, "lowest_mixture_of_other_formulas": [{"formula": "Ce3ReN6", "space_group": "Cmc2_1", "share_of_atoms": 0.909, "formation_energy_eV_per_atom": -1.327, "structure_is_from": "Alexandria"}, {"formula": "Re", "share_of_atoms": 0.091}], "energy_above_that_mixture_meV_per_atom": 53}, "notes_on_the_results": {"notes": ["Through its 8 N, Ce1 shares faces with 2 Ce, edges with 4 Ce and 8 Re, and corners with 8 Ce. Through its 9 N, Ce2 shares faces with 5 Ce and 4 Re, edges with 4 Ce, and corners with 8 Ce and 1 Re. Through its 5 N, Re shares faces with 4 Ce, edges with 4 Ce, and corners with 1 Ce and 4 Re (Re–N–Re 176°).", "DFT often gives a metal weak moments that the real one lacks, so this one's may not be real."]}, "run_times": {"relaxation_and_ground_state": ["r²SCAN single point, 15 runs (11 atoms): from 9 s (243 k-points, light settings) to 53 s (243 k-points, spin-polarised, light settings) on 4 vCPUs (Intel Xeon), summing to 6.1 min.", "r²SCAN single point, 11 runs (22 atoms, spin-polarised): from 6 s (128 k-points, light settings) to 45 s (392 k-points) on 16 vCPUs, summing to 4.0 min.", "r²SCAN relaxation, 7 runs (11 atoms): from 6 s (675 k-points, 4 steps) to 23 s (256 k-points, spin-polarised, 8 steps) on 16 vCPUs, summing to 97 s.", "r²SCAN relaxation, 2 runs (11 atoms, 256 k-points, spin-polarised): 85 s (2 steps) and 2.6 min (6 steps) on 16 vCPUs.", "r²SCAN single point (11 atoms, 675 k-points, spin-polarised): 74 s on 16 vCPUs (AMD EPYC).", "r²SCAN single point with band energies (11 atoms, 675 k-points, bands at 157 k-points, spin-polarised): 26 s on 16 vCPUs (Intel Xeon).", "r²SCAN single point with density of states, 2 runs (11 atoms, 144 k-points, 1,152-point k-mesh for the density of states, spin-polarised): 7 to 13 s each on 16 vCPUs.", "r²SCAN+SOC single point with density of states, 2 runs (11 atoms, 144 k-points, 1,152-point k-mesh for the density of states): 20 to 24 s each on 16 vCPUs.", "Together these used 3.7 vCPU-hours."]}}